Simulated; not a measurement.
{"formula": "PuZn3P3", "space_group": "Cmcm", "property": "orbital make-up of the electronic states", "method": {"name": "r²SCAN, with Löwdin's projections of the states", "program": "our DFT code", "known_error": "In our tests on 61 crystals, our DFT code and VASP agreed within 0.05 eV on a centre and 1 point on a share nine times in ten, but another choice of orbitals often changes a share by 10 to 60% of itself, and typically moves a centre by 0.1 eV, or by 0.3 for an early metal's d and 0.7 for a metal's p."}, "notes": ["Our DFT code projects the states on free atoms' orbitals, made orthogonal by Löwdin's method, and our own script averages over energy, so counts and shares are approximate.", "A shell's centre is the mean energy of the middle 80% of its filled states, over all its element's atoms, and its marks are the means around their 10% and 90% points. Its count includes its share of the bonds, so a formally empty shell has one too.", "In our tests against measurement (in arXiv:1505.05245 and arXiv:2007.11150), r²SCAN put the d states of Zn and Cd 1.6 to 3.2 eV too high.", "In reality the 5f states of Pu are much changed by spin–orbit coupling and by correlation, which are left out, so their figures are only a rough guide.", "The shares of the highest filled and the lowest empty state are means over any states that are degenerate with them. Those within 0.3 eV can differ, since a flatter band nearby can outweigh that state.", "The rest of the states lies in shells that aren't named, such as most elements' outer s, or in no orbital, as between the atoms. Most metals' empty p shells aren't projected on, so their neighbours' counts and shares take in part of that weight.", "The d shell of Pu is wide enough to take in part of the neighbours' states, so its weight in the filled states can be too high.", "The remaining notes are on the crystal's structure and ground state.", "A partly filled 5f shell has several states in r²SCAN, and a calculation can end in one that is up to 0.1 eV per atom above the lowest, with another gap and another ranking of the magnetic orders. An order of the 5f electrons can distort a crystal far more here than it really does: in our tests it strained a cubic one by 3.5%.", "r²SCAN can choose the wrong magnetic order, or give one to a crystal that really has none."], "caution": "The crystal's structure or ground state is in some doubt; see the notes after the results.", "values": {"filled_shells": {"Pu 6d": {"electrons_per_atom": 2.4, "centre_eV": null, "lower_mark_eV": null, "upper_mark_eV": -1.8}, "Pu 5f": {"electrons_per_atom": 5.4, "centre_eV": -1.19, "lower_mark_eV": -2.4, "upper_mark_eV": -0.6}, "Zn 3d": {"electrons_per_atom": 10.0, "centre_eV": -7.59, "lower_mark_eV": -7.9, "upper_mark_eV": -7.0}, "P 3p": {"electrons_per_atom": 4.3, "centre_eV": -3.22, "lower_mark_eV": -6.3, "upper_mark_eV": -1.4}}, "shares_within_0.3_eV_of_the_valence_band_top_percent": {"P 3p": 46, "Pu 5f": 44, "Zn 3d": 3, "Pu 6d": 3, "the rest": 5}, "shares_within_0.3_eV_of_the_conduction_band_bottom_percent": {"Pu 5f": 82, "P 3p": 8, "Pu 6d": 6, "the rest": 4}, "shares_of_the_highest_filled_state_percent": {"P 3p": 57, "Pu 5f": 35, "Zn 3d": 3, "the rest": 4}, "shares_of_the_lowest_empty_state_percent": {"Pu 5f": 88, "Pu 6d": 5, "P 3p": 4, "the rest": 3}}, "structure": {"cell": {"a": 4.002, "b": 6.933, "c": 19.69}, "sites": [["Pu", "4a", 0, 0, 0], ["Zn", "4c", 0, 0.3715, 0.25], ["Zn", "8f", 0, 0.3368, 0.6292], ["P", "4c", 0, 0.7068, 0.25], ["P", "8f", 0, 0.3321, 0.0861]], "relaxed_in": "r²SCAN", "starting_structure": "a guess, made by putting other elements into another crystal's structure, and relaxing or resizing it with learned potentials"}, "ground_state": {"method": "r²SCAN", "program": "our DFT code", "energy_above_hull_meV_per_atom": 0, "magnetic_order": "antiferromagnetic"}, "notes_on_the_results": {"notes": ["Part of Pu 6d lies far down, among the s bands, which pull its lower mark down to −11.1 eV, and can pull its centre too, which comes out at −4.88 eV, so neither is given as a value.", "Energies are from the valence-band top, and states are counted down to −12 eV, or −17 for Pu 6d, Zn 3d and P 3p. A shell may have gaps between its marks, so its centre is a mean and needn't be a level. Weight in a distant band can pull a mark far out, and the centre too.", "The remaining notes are on the crystal's structure and ground state.", "The crystal's relaxation began in space group P6_3/mmc with 14 atoms in the primitive cell, and didn't keep that symmetry.", "The ground state's moments on plutonium are the spins alone, without the orbital moments that spin–orbit coupling brings. The real moments on plutonium, and their order, may be quite different, or they may vanish.", "The ground state's band edges weren't searched for again with spin–orbit coupling, so its gap with that may be too wide.", "In r²SCAN, a gap as narrow as this crystal's is often half the real one, or less."]}, "run_times": {"this_property": ["Our DFT code, r²SCAN single point with density of states (28 atoms, 105 k-points, 336-point k-mesh for the density of states, spin-polarised): 2.0 min on 16 vCPUs (Intel Xeon)."]}}